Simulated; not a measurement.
{"formula": "LiScF4", "space_group": "I4_1/a", "property": "lattice thermal conductivity", "of": {"temperature_K": 300}, "method": {"name": "the phonons' Boltzmann equation with three-phonon, four-phonon and isotope scattering, and wave-like tunnelling between branches, on forces from r²SCAN", "program": "The DFT code, phono3py 4.13 and FourPhonon 1.3, with our own scripts for the force constants", "known_error": "In our test of r²SCAN near 300 K on 44 crystals that are bonded in three dimensions, it lay typically 13% above single crystals' measured values and 50% above polycrystals', and one in ten was off by a factor of 2."}, "notes": ["The conductivity is a mean over directions, for the perfect lattice as it is at 0 K, whether or not that survives to this temperature.", "The force constants were fitted to the forces in 118 randomly displaced supercells, with Born charges found by perturbation theory with r²SCAN.", "The strongest bonds set the cubic forces' share, which says little of a loosely held atom.", "The carriers' medians are weighted by the heat that each mode carries, and that of the free path needn't be the product of the other two. These medians follow whichever modes still carry the heat, so more scattering can raise them.", "Branches are counted from the lowest at each wavevector.", "The phonons' mesh has 810 wavevectors, and a listed mode's share of the heat is that of all its equivalent wavevectors together. The modes nearest Γ also stand for the longer waves that the mesh misses, so their shares, and those of the lowest frequencies, depend on the mesh.", "Tunnelling between branches is in the conductivity, and is left out of the shares of the heat and of the medians.", "Wavevectors q are in the reciprocal axes of the conventional cell.", "The remaining notes are on the crystal's structure and ground state.", "The measured crystal that matches it was made under high pressure, and may be only metastable at normal pressure.", "The gap of a halide in r²SCAN is typically 25 to 35% too narrow, by our tests."], "values": {"conductivity_W_per_m_K": 5.2, "conductivity_by_axis_W_per_m_K": {"a": 5.1, "b": 5.1, "c": 5.2}, "isotopically_pure_conductivity_W_per_m_K": 5.2, "conductivity_in_100_nm_grains_W_per_m_K": 4.3, "conductivity_by_axis_within_one_100_nm_grain_W_per_m_K": {"a": 4.2, "b": 4.2, "c": 4.6}, "frequency_below_which_heat_is_carried_in_100_nm_grains_cm-1": {"50%": 96, "90%": 344}, "percent_of_heat_by_the_lowest_three_branches_in_100_nm_grains": 63, "lattice_thermal_diffusivity_mm2_per_s": 1.6, "isochoric_heat_capacity_MJ_per_m3_K": 3.24, "heat_carriers": {"median_free_path_nm": 11, "median_speed_km_per_s": 3.2, "median_lifetime_ps": 3.3, "percent_of_heat_capacity_that_carries_half_the_heat": 1.4}, "frequency_below_which_heat_is_carried_cm-1": {"50%": 79, "90%": 301}, "percent_of_heat_by_frequency_cm-1": {"0 to 50": 24, "50 to 100": 36, "100 to 150": 13, "150 to 200": 9, "200 to 250": 5, "250 to 300": 3, "300 to 350": 2, "350 to 400": 2, "400 to 450": 2, "over 450": 3}, "percent_of_heat_by_branch": {"1": 25, "2": 24, "3": 21, "4": 3, "5": 4, "6": 3, "7 to 36": 21}, "modes_that_carry_the_most_heat": [{"branch": 3, "at": "q = (1/9, 0, 0)", "equivalent_wavevectors": 4, "frequency_cm-1": 51, "speed_km_per_s": 6.6, "lifetime_ps": 17, "percent_of_heat": 5.4}, {"branch": 1, "at": "q = (1/9, 0, 0)", "equivalent_wavevectors": 4, "frequency_cm-1": 16, "speed_km_per_s": 3.5, "lifetime_ps": 43, "percent_of_heat": 3.8}, {"branch": 2, "at": "q = (1/9, 0, 1/5)", "equivalent_wavevectors": 8, "frequency_cm-1": 39, "speed_km_per_s": 3.9, "lifetime_ps": 16, "percent_of_heat": 2.8}, {"branch": 3, "at": "q = (1/9, 0, 1/5)", "equivalent_wavevectors": 8, "frequency_cm-1": 66, "speed_km_per_s": 6.4, "lifetime_ps": 5.4, "percent_of_heat": 2.6}, {"branch": 2, "at": "q = (1/9, 1/9, 0)", "equivalent_wavevectors": 4, "frequency_cm-1": 39, "speed_km_per_s": 4.5, "lifetime_ps": 19, "percent_of_heat": 2.4}, {"branch": 1, "at": "q = (1/9, 0, 1/5)", "equivalent_wavevectors": 8, "frequency_cm-1": 26, "speed_km_per_s": 3.0, "lifetime_ps": 17, "percent_of_heat": 1.8}, {"branch": 2, "at": "q = (1/9, 0, 0)", "equivalent_wavevectors": 4, "frequency_cm-1": 24, "speed_km_per_s": 3.2, "lifetime_ps": 22, "percent_of_heat": 1.6}, {"branch": 3, "at": "q = (0, 0, 1/5)", "equivalent_wavevectors": 2, "frequency_cm-1": 48, "speed_km_per_s": 7.2, "lifetime_ps": 10, "percent_of_heat": 1.6}], "heat_capacity_weighted_anharmonic_linewidth_percent_of_frequency": 3.4, "cubic_forces_at_classical_thermal_displacements_percent_of_harmonic": 17, "four_phonon_percent_of_heat_carrying_phonons_scattering": 7, "tunnelling_percent_of_conductivity": 17}, "structure": {"origin_choice": 2, "cell": {"a": 4.971, "c": 10.05}, "sites": [["Li", "4a", 0, 0.25, 0.125], ["Sc", "4b", 0, 0.25, 0.625], ["F", "16f", 0.1761, 0.0379, 0.7949]], "relaxed_in": "r²SCAN", "starting_structure": "a measured one from the Crystallography Open Database"}, "ground_state": {"method": "r²SCAN", "program": "dft", "energy_above_hull_meV_per_atom": 0, "magnetic_order": "none"}, "notes_on_the_results": {"notes": ["The conductivity would be 6% higher without four-phonon scattering, and unchanged in the relaxation-time approximation.", "Our own correction for the longest sound waves, which phono3py's mesh samples poorly, gives 10% of the conductivity.", "The grains' walls are taken to scatter every phonon. The conductivity in grains includes 0.87 W/(m K) of tunnelling, which was calculated again with the walls' scattering added to the modes' widths. The values by axis within one grain include tunnelling.", "Tunnelling isn't calculated again for the mean values without four-phonon scattering and with one isotope of each element, but is held at 0.86 W/(m K).", "By the fitted force constants, the lowest optical mode at Γ is 156 cm⁻¹, with 100% of its kinetic energy on F; and the lowest mode of the waves that double the cell, at q = (1/2, 0, 1/2), is 68 cm⁻¹, moving the atoms mostly perpendicular to c, with 66% of its kinetic energy on F and 29% on Sc. A mode can be low because its atoms are heavy, so these shares needn't show which atom is held most loosely.", "A separate calculation of its harmonic spectrum, by frozen waves, found no imaginary mode at its own wavevectors."]}, "run_times": {"this_property": ["Drawing of randomly displaced supercells: 2 s on 4 vCPUs (AMD EPYC).", "r²SCAN single point, 38 runs: from 6 s (48 atoms, 12 k-points) to 11 s (60 atoms, 2×2×2 k-mesh) on 16 vCPUs (AMD EPYC), summing to 5.0 min.", "r²SCAN single point, 84 runs: from 8 s (36 atoms, 2×2×2 k-mesh) to 20 s (60 atoms, 6 k-points) on 4 vCPUs (AMD EPYC), summing to 20 min.", "r²SCAN DFPT permittivity and Born charges with their ground state (12 atoms, 75 k-points, further k-points of its own for the field's response): 9 s on 16 vCPUs (AMD EPYC).", "phono3py and FourPhonon, phonon Boltzmann transport with three-phonon scattering and randomly sampled four-phonon processes, after a fit of force constants to given forces (12 atoms, 810 three-phonon q-points): 3.5 min on 16 vCPUs (AMD EPYC).", "Together these used 3.6 vCPU-hours."]}}